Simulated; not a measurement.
{"formula": "KUSi2O7", "space_group": "P4/mbm", "property": "orbital make-up of the electronic states", "method": {"name": "r²SCAN+U (U = 1 eV on uranium), with Löwdin's projections of the states", "program": "dft", "known_error": "We haven't tested it with a U on an f shell, and without a U another choice of orbitals often changes a share by 10 to 60% of itself, and typically moves a centre by 0.1 eV, or by 0.3 for an early metal's d and 0.7 for a metal's p."}, "notes": ["The DFT code projects the states on free atoms' orbitals, made orthogonal by Löwdin's method, and our own script averages over energy, so counts and shares are approximate.", "A shell's centre is the mean energy of the middle 80% of its filled states, over all its element's atoms, and its marks are the means around their 10% and 90% points. Its count includes its share of the bonds, so a formally empty shell has one too.", "What a shell has below the lowest energy that is counted, as in the 2s bands of N, O and F, is left out, so its count can be short.", "Energies are from the valence-band top, and states are counted down to −12 eV, or −17 for K 3p. A shell may have gaps between its marks, so its centre is a mean and needn't be a level. Weight in a distant band can pull a mark far out, and the centre too.", "The U lowers the filled states of the shell that it acts on and raises the empty ones, so these figures depend on its size.", "In reality the 5f states of U are much changed by spin–orbit coupling and by correlation, which are left out, so their figures are only a rough guide.", "The shares of the highest filled and the lowest empty state are means over any states that are degenerate with them. Those within 0.3 eV can differ, since a flatter band nearby can outweigh that state.", "The rest of the states lies in shells that aren't named, such as most elements' outer s, or in no orbital, as between the atoms. Most metals' empty p shells aren't projected on, so their neighbours' counts and shares take in part of that weight.", "The d shell of U is wide enough to take in part of the neighbours' states, so its weight in the filled states can be too high.", "The remaining notes are on the crystal's structure and ground state.", "The ground state's moments on uranium are the spins alone, without the orbital moments that spin–orbit coupling brings. The real moments on uranium, and their order, may be quite different, or they may vanish.", "In our tests on UO₂, CeO₂ and CeF₃, the gap in r²SCAN+U was about 1 to 3 eV too narrow (against the measured gaps in Chen and Kaltsoyannis, J. Phys. Chem. C 126, 11426, 2022; Lukens et al., Chemical Science, 2023; and Itoh et al., Journal of Luminescence, 2009).", "With spin–orbit coupling a gap in r²SCAN+U is usually too narrow, so it needn't be nearer the real one than the gap without.", "r²SCAN+U can choose the wrong magnetic order, or give one to a crystal that really has none."], "caution": "The crystal's structure or ground state is in some doubt; see the notes after the results.", "structure": {"cell": {"a": 9.192, "c": 8.293}, "sites": [["K", "4g", 0.1801, 0.6801, 0], ["U", "4e", 0, 0, 0.2503], ["Si", "8k", 0.3804, 0.8804, 0.3054], ["O", "2a", 0, 0, 0], ["O", "2b", 0, 0, 0.5], ["O", "4f", 0, 0.5, 0.243], ["O", "4h", 0.3785, 0.8785, 0.5], ["O", "16l", 0.0728, 0.2249, 0.2319]], "relaxed_in": "r²SCAN+U (U = 1 eV on uranium)", "starting_structure": "a measured one from the Crystallography Open Database"}, "values": {"filled_shells": {"K 3p": {"electrons_per_atom": 6.0, "centre_eV": -12.45, "lower_mark_eV": -12.5, "upper_mark_eV": -12.4}, "U 6d": {"electrons_per_atom": 1.6, "centre_eV": -4.07, "lower_mark_eV": -5.9, "upper_mark_eV": -2.5}, "U 5f": {"electrons_per_atom": 2.5, "centre_eV": -1.6, "lower_mark_eV": -4.0, "upper_mark_eV": 0.0}, "Si 3p": {"electrons_per_atom": 0.9, "centre_eV": -5.3, "lower_mark_eV": -8.1, "upper_mark_eV": -2.9}, "O 2p": {"electrons_per_atom": 5.0, "centre_eV": -3.36, "lower_mark_eV": -6.6, "upper_mark_eV": -1.6}}, "shares_within_0.3_eV_of_the_valence_band_top_percent": {"U 5f": 99}, "shares_within_0.3_eV_of_the_conduction_band_bottom_percent": {"U 5f": 89, "O 2p": 7, "Si 3p": 1, "the rest": 3}, "shares_of_the_highest_filled_state_percent": {"U 5f": 99}, "shares_of_the_lowest_empty_state_percent": {"U 5f": 94, "O 2p": 3, "Si 3p": 1, "the rest": 3}}, "ground_state": {"method": "r²SCAN+U", "program": "dft", "energy_above_hull_meV_per_atom": 0, "magnetic_order": "antiferromagnetic"}, "notes_on_the_results": {"notes": ["The highest energy at which K 3p holds most of the states is −12.38 eV, and the next band begins 2.80 eV above that.", "The remaining notes are on the crystal's structure and ground state.", "The electrons with a U may settle in several states, and this is the lowest that a search found in this cell.", "The ground state's band edges weren't searched for again with spin–orbit coupling, so its gap with that may be too wide."]}, "run_times": {"this_property": ["r²SCAN+U single point with density of states (44 atoms, 3×3×3 k-mesh, 252-point k-mesh for the density of states, spin-polarised): 4.6 min on 16 vCPUs (AMD EPYC)."]}}